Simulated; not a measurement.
{"subject": "A step of wet etching: the Si–Si bond of SiH(SiH₃)₂–SiH₃, attacked in water by H₂O₂ with NH₃, as an oxidant, with 3 further water molecules", "context": "The cluster is a free molecule that stands for one site of silicon, with no lattice to hold it. The etchant is met in the SC-1 clean. Clusters and etchants are crossed systematically, so this needn't be a workable etch, and one step's rate isn't a film's etch rate.", "cluster_smiles": "[SiH3][SiH:1]([SiH3])[SiH3:2]", "etchant_smiles": "[OH:3][OH:4].N", "numbered_atoms": "1 is the centre, 2 leaves it, and 3 or an atom like it attacks, and parts from 4. Protons on N, O, S and halogens are free to move, so the names are of the starting forms.", "total_charge": 0, "method": {"search": "A learned potential (OrbMol-v2), with a correction for the solvent that we fitted to DFT, searched at random for the complexes, intermediates and saddles, with protons passing directly or by way of the other molecules. It kept only paths on which the named etchant breaks the named bond, though a water may bind the centre too, and which leave the cluster's other bonds whole. So an attack by another of the molecules, on another bond or on a capping group may be faster. Most of that search ran on a quicker network that we taught to copy the potential, which then refined the lowest. All structures are closed shells, so no path by way of radicals, or of the solid's own electrons and holes, was searched.", "structures_and_vibrations": "B3LYP-D4 in PySCF, in a C-PCM continuum of water with SMD's radii (but at least 2 Å for metals), then converged the lowest candidates, followed each saddle downhill to both its ends by relaxations in short steps, and gave the vibrations, by differences of its forces. Its basis is def2-SVP on H to F, and def2-TZVP on heavier atoms without the main groups' f functions, with diffuse functions on N, chalcogens and halogens. Every structure, vibration and energy here is from DFT or beyond. ", "energies": "Final energies are single points by PySCF, in the def2-TZVPD basis with density fitting, in SMD's continuum of water at 25 °C, with SMD18's radii for Br and I and at least 2 Å for each metal. Elements past Kr have def2's scalar-relativistic core potentials, and there is no other relativity, no spin–orbit coupling and no counterpoise correction. The second continuum is C-PCM, with 1.2 times the van der Waals radii (1.32 Å for H, and at least 2.4 Å for metals) and no surface tensions. The values in a vacuum are on the same structures. There most ions with two or more negative charges don't bind their last electrons, which only the basis holds in. CCSD(T) is a composite estimate of its basis limit in a vacuum, with ωB97M-V's solvation energy added: Hartree–Fock in quadruple zeta, MP2's correlation extrapolated from triple and quadruple zeta (both by PySCF), and Psi4's DLPNO-CCSD(T) less its local MP2 in triple zeta, with its normal cut-offs, but for a tight one on pairs and looser ones on triples. The bases are jun-cc-pV(n+d)Z for H, B to F and Al to Cl, cc-pwCVnZ for the d block, and aug-cc-pwCVnZ less its highest diffuse shell for the heavier p block, with core potentials from Cu on. The d block's outer cores and the heavier p block's d shells are correlated, and other cores are frozen. On 14 small reactions of ours, the local approximation was 0.014 eV (0.6% of their mean size) from canonical CCSD(T) on average, and at most 0.04 eV (3%), and bound every complex a little too weakly.", "charges_and_bond_orders": "Charges, Wiberg's bond orders (both in intrinsic atomic orbitals) and frontier levels are ωB97M-V's in SMD. Atoms are numbered by their lines in that point's own structure, and angles are in degrees.", "free_energies": "A free energy adds to each method's energy the zero-point and thermal terms of a rigid rotor and harmonic oscillator, with Grimme's free-rotor entropy for soft modes, at 1 mol/L. Each state is the lowest arrangement that was found for it, with no symmetry number or entropy of conformers, so values are for one bond. Changes of conformer and of hydrogen bonds, the moves of protons away from an intermediate's centre or within the reactants' and products' complexes, and a metal's uptake of water are all taken to be fast.", "barriers_and_rates": "The barrier is the largest rise in free energy along the path, from the separate reactants, their complex, or any intermediate that is reached before that rise's top. B3LYP-D4, with estimated thermal terms, judges which minima off the path are so reached. But where such a minimum seemed deep enough to raise the barrier, and its way in lay within about 30 kJ/mol of that top, ωB97M-V at 25 °C settles it for all methods. Every method's barrier is along the path that is lowest by ωB97M-V, which needn't be its own lowest. Rates are Eyring's, with no tunnelling or recrossing. The continuum is that of pure water at 25 °C at every temperature, which is a rough stand-in for a hot or concentrated bath, and its own entropy is counted in the energy. Bringing molecules together costs a gas's entropy here, so a barrier from the separate reactants probably grows too fast with temperature, by roughly 15 kJ/mol in 100 K, and these rates give no reliable activation energy."}, "known_errors": "These calculations missed their check against measurements, in every method. On 31 measured rates of molecules in water, ωB97M-V's barriers are 13 kJ/mol (17%) off on average, which is over a hundredfold in rate. It orders 49 of 53 clearly different pairs of molecules' rates rightly, but its differences are about as far off as the measured ones are large. Against 19 etch rates of Si, Ge and their compounds, each taken as one site's barrier, it's 27 kJ/mol (30%) off, and orders only 16 of 21 clear pairs rightly, so it doesn't predict selectivities. Its 22 activation energies are 30 kJ/mol (51%) too low on average. No molecule tested an oxidation, fluoride's attack on Si, or any bond of Si or Ge but Si–O, and nothing tested HfO₂, ZrO₂, a low-k film or any III–V compound but AlN. For Si–Si and Si–H bonds, ωB97M-V's barriers are 4 kJ/mol (5%) off on average against five etch rates of silicon, in baths with no oxidant. In our oxidations by peroxides, ωB97M-V is on average 14 kJ/mol (about 12% of the barrier) above CCSD(T) at 100 highest saddles whose O–O is over 1.7 Å, by up to 49, but on average level with it at 292 shorter ones. So a barrier with a long O–O is probably too high, and its choice between two mechanisms with unlike O–O lengths is unreliable. The products' complex is the lowest oxidised form that was found, which may lie further steps beyond the last saddle. In our own tests, three new searches in place of the one, with an earlier and less thorough way of following them up, moved 102 barriers by 4 kJ/mol (6%) on average, 13 of them by over 10, and by at most 26. Converging and vibrating the structures again in a triple-zeta basis on every atom moved 21 smaller cases' barriers by 1.2 kJ/mol (1.4%) on average, and by at most 4. The forces leave out the grid's response. Adding it, on a finer grid, moved 34 structures' free energies by 0.3 kJ/mol on average (0.4% of a typical barrier), and by at most 3.", "separate_reactants": {"about": "The zero of every level is the cluster alone at 1 mol/L, and the etchant together with its waters at 1 mol/L, each in the continuum. That leaves out the coming together of NH₃ and H₂O₂ from a dilute bath, whose free energy is +3 kJ/mol by ωB97M-V at 1 mol/L, from three waters round each.", "cluster": {"centre": "Si2", "centre's_charge": -0.0, "centre's_neighbours": [{"atoms": "Si2–Si4", "group": "SiH₃, which leaves", "length_ang": 2.346, "bond_order": 1.0, "charge": 0.41}, {"atoms": "Si2–Si1", "group": "SiH₃", "length_ang": 2.346, "bond_order": 1.0, "charge": 0.41, "angle_from_the_leaving_atom": 110}, {"atoms": "Si2–Si3", "group": "SiH₃", "length_ang": 2.346, "bond_order": 1.0, "charge": 0.41, "angle_from_the_leaving_atom": 110}, {"atoms": "Si2–H8", "group": "H", "length_ang": 1.491, "bond_order": 0.96, "charge": -0.09, "angle_from_the_leaving_atom": 109}], "highest_filled_eV": -9.767, "lowest_empty_eV": 1.078}, "etchant_with_its_waters": {"molecules": "H₂O₂ + NH₃ + 3 H₂O", "highest_filled_eV": -10.094}}, "mechanism": "oxidation in several steps", "lowest_path_found": [{"point": "the reactants' complex", "molecules": "Si₄H₁₀ + H₂O₂ + NH₃ + 3 H₂O", "free_energy_at_25_C_kJ_per_mol": {"ωB97M-V": 28.5, "PBE0-D3(BJ)": 28.7, "r²SCAN-D4": 29.1, "LC-ωPBE-D3(BJ)": 27.5, "ωB97M-V in C-PCM": 35.8}, "energy_without_thermal_terms_by_ωB97M-V_kJ_per_mol": -24.6, "centre": "Si2", "centre's_charge": -0.01, "centre's_neighbours": [{"atoms": "Si2–Si4", "group": "SiH₃, which leaves", "length_ang": 2.345, "bond_order": 1.0, "charge": 0.41}, {"atoms": "Si2–Si1", "group": "SiH₃", "length_ang": 2.346, "bond_order": 1.0, "charge": 0.41, "angle_from_the_leaving_atom": 110}, {"atoms": "Si2–Si3", "group": "SiH₃", "length_ang": 2.346, "bond_order": 1.0, "charge": 0.41, "angle_from_the_leaving_atom": 110}, {"atoms": "Si2–H14", "group": "H", "length_ang": 1.485, "bond_order": 0.96, "charge": -0.09, "angle_from_the_leaving_atom": 110}]}, {"point": "saddle 1", "what": "Between the two ends of its descents, Si4–O5 forms.", "unstable_mode_per_cm": "78i", "that_mode_mostly_changes": ["Si4–O5"], "free_energy_at_25_C_kJ_per_mol": {"ωB97M-V": 56.8, "PBE0-D3(BJ)": 55.0, "r²SCAN-D4": 51.4, "LC-ωPBE-D3(BJ)": 56.2, "ωB97M-V in C-PCM": 62.1}, "energy_without_thermal_terms_by_ωB97M-V_kJ_per_mol": -4.9, "centre": "Si2", "centre's_charge": -0.01, "centre's_neighbours": [{"atoms": "Si2–Si4", "group": "SiH₃(O), which leaves", "length_ang": 2.346, "bond_order": 0.97, "charge": 0.46}, {"atoms": "Si2–Si1", "group": "SiH₃", "length_ang": 2.345, "bond_order": 1.0, "charge": 0.41, "angle_from_the_leaving_atom": 109}, {"atoms": "Si2–Si3", "group": "SiH₃", "length_ang": 2.345, "bond_order": 1.0, "charge": 0.4, "angle_from_the_leaving_atom": 108}, {"atoms": "Si2–H14", "group": "H", "length_ang": 1.487, "bond_order": 0.95, "charge": -0.1, "angle_from_the_leaving_atom": 115}], "other_changing_bonds": [{"atoms": "Si4–O5", "length_ang": 2.366, "bond_order": 0.15}]}, {"point": "intermediate 1", "what": "an intermediate with the bond whole", "molecules": "Si₄H₁₁O₂⁻ + NH₄⁺ + 3 H₂O", "free_energy_at_25_C_kJ_per_mol": {"ωB97M-V": 45.3, "PBE0-D3(BJ)": 45.0, "r²SCAN-D4": 39.7, "LC-ωPBE-D3(BJ)": 47.7, "ωB97M-V in C-PCM": 50.6}, "energy_without_thermal_terms_by_ωB97M-V_kJ_per_mol": -14.4, "centre": "Si2", "centre's_charge": -0.04, "centre's_neighbours": [{"atoms": "Si2–Si4", "group": "SiH₃(O), which leaves", "length_ang": 2.367, "bond_order": 0.92, "charge": 0.53}, {"atoms": "Si2–Si1", "group": "SiH₃", "length_ang": 2.345, "bond_order": 1.0, "charge": 0.4, "angle_from_the_leaving_atom": 108}, {"atoms": "Si2–Si3", "group": "SiH₃", "length_ang": 2.344, "bond_order": 1.0, "charge": 0.4, "angle_from_the_leaving_atom": 108}, {"atoms": "Si2–H14", "group": "H", "length_ang": 1.491, "bond_order": 0.94, "charge": -0.11, "angle_from_the_leaving_atom": 118}], "imaginary_modes_counted_as_real_per_cm": ["7i"]}, {"point": "saddle 2", "what": "Between the two ends of its descents, Si2–O5 forms, Si2–Si4 breaks, O5–O6 breaks and H25 moves from N7 to O6.", "unstable_mode_per_cm": "530i", "that_mode_mostly_changes": ["O5–O6", "Si2–O5"], "free_energy_at_25_C_kJ_per_mol": {"ωB97M-V": 87.3, "PBE0-D3(BJ)": 77.0, "r²SCAN-D4": 43.3, "LC-ωPBE-D3(BJ)": 114.4, "ωB97M-V in C-PCM": 94.0}, "energy_without_thermal_terms_by_ωB97M-V_kJ_per_mol": 21.9, "centre": "Si2", "centre's_charge": -0.02, "centre's_neighbours": [{"atoms": "Si2–Si4", "group": "SiH₃(O), which leaves", "length_ang": 2.494, "bond_order": 0.65, "charge": 0.69}, {"atoms": "Si2–Si1", "group": "SiH₃", "length_ang": 2.344, "bond_order": 0.99, "charge": 0.39, "angle_from_the_leaving_atom": 130}, {"atoms": "Si2–Si3", "group": "SiH₃", "length_ang": 2.348, "bond_order": 0.99, "charge": 0.39, "angle_from_the_leaving_atom": 99}, {"atoms": "Si2–O5", "group": "O(O)(Si)", "length_ang": 2.533, "bond_order": 0.19, "charge": -0.6, "hydrogen_bonds_accepted": 1, "angle_from_the_leaving_atom": 41}, {"atoms": "Si2–H14", "group": "H", "length_ang": 1.498, "bond_order": 0.94, "charge": -0.12, "angle_from_the_leaving_atom": 107}], "other_changing_bonds": [{"atoms": "O5–O6", "length_ang": 1.669, "bond_order": 0.76}]}, {"point": "the products' complex", "molecules": "Si₃H₈O + SiH₃O⁻ + NH₄⁺ + 3 H₂O", "free_energy_at_25_C_kJ_per_mol": {"ωB97M-V": -450.5, "PBE0-D3(BJ)": -433.6, "r²SCAN-D4": -448.1, "LC-ωPBE-D3(BJ)": -442.8, "ωB97M-V in C-PCM": -447.1}, "energy_without_thermal_terms_by_ωB97M-V_kJ_per_mol": -518.6, "centre": "Si2", "centre's_charge": 0.7, "centre's_neighbours": [{"atoms": "Si2–Si4", "group": "SiH₃(O), which leaves", "length_ang": 4.57, "bond_order": 0, "charge": 1.0}, {"atoms": "Si2–Si1", "group": "SiH₃", "length_ang": 2.357, "bond_order": 0.96, "charge": 0.33}, {"atoms": "Si2–Si3", "group": "SiH₃", "length_ang": 2.355, "bond_order": 0.96, "charge": 0.34}, {"atoms": "Si2–O5", "group": "OH", "length_ang": 1.656, "bond_order": 0.77, "charge": -0.93, "hydrogen_bonds_accepted": 1}, {"atoms": "Si2–H14", "group": "H", "length_ang": 1.491, "bond_order": 0.91, "charge": -0.15}]}], "barrier": {"at_25_C_kJ_per_mol": {"ωB97M-V": 87.3, "PBE0-D3(BJ)": 77.0, "r²SCAN-D4": 51.4, "LC-ωPBE-D3(BJ)": 114.4, "ωB97M-V in C-PCM": 94.0}, "range_over_the_methods_kJ_per_mol": 63.0, "that_range_as_percent_of_ωB97M-V's_barrier": 72, "by_ωB97M-V_it_runs": "from the separate reactants to saddle 2", "its_parts_by_ωB97M-V_kJ_per_mol": {"energy_in_a_vacuum": 61.0, "the_continuum": -39.1, "zero_point_energy": 8.6, "thermal_enthalpy": -1.1, "minus_T_times_entropy": 58.0}, "the_same_rise_by_the_structures'_B3LYP-D4_kJ_per_mol": 87.4}, "rates": [{"celsius": 25, "barrier_by_ωB97M-V_kJ_per_mol": 87.3, "log10_of_the_rate_per_second_with_1_mol_per_L_of_etchant_with_its_parts_together": {"ωB97M-V": -2.5, "PBE0-D3(BJ)": -0.7, "r²SCAN-D4": 3.8, "LC-ωPBE-D3(BJ)": -7.3, "ωB97M-V in C-PCM": -3.7}}, {"celsius": 80, "barrier_by_ωB97M-V_kJ_per_mol": 98.0, "log10_of_the_rate_per_second_with_1_mol_per_L_of_etchant_with_its_parts_together": {"ωB97M-V": -1.6, "PBE0-D3(BJ)": -0.1, "r²SCAN-D4": 3.7, "LC-ωPBE-D3(BJ)": -5.6, "ωB97M-V in C-PCM": -2.6}}], "net_reaction": {"about": "That bond's reaction with the neutral reagent, between separate molecules in the continuum with no explicit water, each at 1 mol/L but for water, which is pure. The path's own products may differ from these, as by taking up water. Against eight measured equilibria, ωB97M-V's net reactions are 28 kJ/mol (109%) too favourable for the four in which HF replaces a borate's OH, and 6 (47%) off on average for the rest.", "smiles": "OO + [SiH3][SiH]([SiH3])[SiH3] >> O + [SiH3]O[SiH]([SiH3])[SiH3]", "free_energy_at_25_C_kJ_per_mol": {"ωB97M-V": -477.9, "PBE0-D3(BJ)": -451.6, "r²SCAN-D4": -464.6, "LC-ωPBE-D3(BJ)": -467.2, "CCSD(T)": -485.8, "ωB97M-V in C-PCM": -480.0}, "energy_without_thermal_terms_by_ωB97M-V_kJ_per_mol": -492.1}, "other_saddles_or_held_points": {"about": "These are the structures' own B3LYP-D4 energies, with no thermal terms, above the reactants' complex. None is on the paths above.", "list": [{"between": ["the reactants' complex", "an adduct"], "is_a_saddle": true, "energy_kJ_per_mol": 25.4, "changing_bonds_ang": ["Si–O 2.24"]}, {"between": ["the products' complex", "an adduct"], "is_a_saddle": true, "energy_kJ_per_mol": 51.5, "changing_bonds_ang": ["Si–Si 2.48", "Si–O 2.52", "O–O 1.60"]}]}, "starts_in_the_search": 8786, "series": ["Si–SiH₃, with H or SiH₃ on the centre, in which what changes is the number of SiH₃ groups on the centre", "SiH–SiH₃, with SiH₃ or GeH₃ on the centre, in which what changes is the number of GeH₃ groups on the centre", "MH with three M′H₃ groups, one of which leaves, in which what changes is the elements M and M′", "SiH–SiH₃, with SiH₃ or OSiH₃ on the centre, in which what changes is the number of OSiH₃ groups on the centre", "SiH(SiH₃)₂–SiH₃ with each etchant"], "structures_ang": {"the separate cluster": ["Si -0.854 -2.035 -0.219", "Si -0.554 0.232 0.304", "Si -0.176 1.452 -1.663", "Si 1.281 0.477 1.745", "H 0.366 -2.557 -0.890", "H -1.093 -2.835 1.012", "H -2.010 -2.222 -1.136", "H -1.780 0.748 0.977", "H 1.048 0.942 -2.337", "H 0.017 2.896 -1.365", "H -1.322 1.314 -2.602", "H 1.491 1.907 2.096", "H 1.077 -0.292 3.001", "H 2.510 -0.028 1.078"], "the reactants' complex": ["Si 2.408 0.012 -1.396", "Si 1.009 -1.119 0.110", "Si 0.648 -3.296 -0.687", "Si 2.019 -1.202 2.225", "O -1.079 2.196 -1.182", "O -2.458 2.416 -0.819", "N -1.340 0.076 -2.754", "O 0.447 2.453 1.080", "O -0.963 1.003 2.899", "O -2.913 0.530 1.051", "H 2.625 1.425 -0.993", "H 1.837 -0.005 -2.769", "H 3.729 -0.672 -1.436", "H -0.304 -0.431 0.205", "H 1.944 -4.014 -0.819", "H -0.222 -4.068 0.239", "H -0.005 -3.261 -2.023", "H 2.357 0.158 2.719", "H 3.278 -1.990 2.134", "H 1.129 -1.861 3.216", "H -1.134 1.366 -1.798", "H -2.620 1.729 -0.111", "H -1.647 -0.743 -2.224", "H -0.484 -0.193 -3.243", "H -2.049 0.246 -3.471", "H -0.082 2.346 0.251", "H 0.469 3.407 1.243", "H -1.258 1.580 3.620", "H -0.411 1.580 2.311", "H -2.237 0.660 1.765", "H -2.694 -0.328 0.657"], "saddle 1": ["Si -1.867 2.530 -1.669", "Si -1.229 0.520 -0.642", "Si -3.112 -0.407 0.405", "Si -0.491 -0.986 -2.282", "O 1.306 -1.201 -0.757", "O 2.314 -2.086 -1.323", "N 2.679 0.939 -0.071", "O 0.354 -2.409 1.357", "O 1.917 1.467 2.618", "O 0.088 -0.470 3.232", "H -2.926 2.278 -2.682", "H -0.713 3.167 -2.361", "H -2.400 3.507 -0.680", "H -0.229 0.838 0.411", "H -4.180 -0.666 -0.598", "H -3.669 0.500 1.446", "H -2.772 -1.700 1.058", "H -1.632 -0.829 -3.272", "H -0.585 -2.435 -1.971", "H 0.672 -0.620 -3.136", "H 3.684 0.767 -0.163", "H 2.365 -1.789 -2.250", "H 2.453 1.165 0.923", "H 2.113 0.057 -0.375", "H 2.428 1.736 -0.664", "H 0.720 -1.972 0.522", "H -0.507 -2.769 1.098", "H 2.628 1.386 3.272", "H 1.261 0.764 2.862", "H -0.806 -0.102 3.156", "H 0.136 -1.179 2.536"], "intermediate 1": ["Si -1.666 2.663 -1.756", "Si -1.127 0.669 -0.646", "Si -3.102 -0.155 0.310", "Si -0.369 -0.899 -2.249", "O 1.051 -1.287 -0.892", "O 1.987 -2.307 -1.350", "N 2.770 0.675 -0.094", "O 0.155 -2.280 1.435", "O 2.197 1.264 2.594", "O 0.032 -0.264 3.255", "H -2.744 2.434 -2.756", "H -0.489 3.218 -2.481", "H -2.144 3.712 -0.812", "H -0.203 1.017 0.472", "H -4.085 -0.488 -0.758", "H -3.747 0.826 1.225", "H -2.845 -1.397 1.090", "H -1.540 -0.535 -3.199", "H -0.714 -2.352 -2.153", "H 0.722 -0.544 -3.205", "H 2.101 -0.082 -0.423", "H 1.485 -3.132 -1.222", "H 2.590 0.892 0.916", "H 2.632 1.522 -0.655", "H 3.738 0.358 -0.211", "H 0.468 -1.903 0.566", "H -0.730 -2.629 1.251", "H 2.902 1.037 3.219", "H 1.419 0.711 2.868", "H -0.771 0.249 3.078", "H 0.025 -0.994 2.581"], "saddle 2": ["Si -1.853 -0.319 -1.751", "Si -0.511 1.591 -1.543", "Si -2.018 3.365 -1.237", "Si 1.166 2.191 0.203", "O 0.413 0.635 0.613", "O 0.776 0.080 2.144", "N -1.109 -1.893 1.996", "O -0.053 -3.562 -0.034", "O 3.254 -1.207 1.615", "O 1.652 -1.499 -0.603", "H -1.072 -1.526 -2.134", "H -2.919 -0.147 -2.780", "H -2.532 -0.614 -0.458", "H 0.148 1.817 -2.870", "H -2.961 3.535 -2.378", "H -2.839 3.118 -0.018", "H -1.313 4.663 -1.046", "H 0.616 3.021 1.317", "H 2.576 1.769 0.492", "H 1.522 3.327 -0.769", "H -0.793 -2.575 1.267", "H 1.668 -0.314 1.990", "H -1.255 -2.377 2.887", "H -1.993 -1.467 1.698", "H -0.371 -1.139 2.106", "H -0.684 -3.665 -0.763", "H 0.580 -2.869 -0.344", "H 3.955 -0.553 1.473", "H 2.889 -1.387 0.720", "H 1.895 -1.301 -1.520", "H 1.164 -0.701 -0.275"], "the products' complex": ["Si -1.832 2.369 1.290", "Si -0.208 0.863 2.095", "Si -1.270 -1.148 2.708", "Si 1.361 -3.001 0.224", "O 0.998 0.614 0.987", "O 0.987 -1.532 -0.344", "N 1.301 1.901 -1.514", "O 2.284 -0.579 -2.459", "O -1.296 1.480 -2.530", "O -1.373 -0.994 -1.406", "H -2.694 1.737 0.255", "H -2.706 2.812 2.411", "H -1.200 3.574 0.686", "H 0.397 1.469 3.316", "H -2.065 -1.696 1.577", "H -0.294 -2.185 3.135", "H -2.200 -0.884 3.840", "H 0.151 -3.842 0.469", "H 2.104 -2.934 1.518", "H 2.225 -3.761 -0.729", "H 1.008 -0.286 0.471", "H 0.333 1.921 -1.908", "H 1.826 1.134 -1.988", "H 1.768 2.803 -1.639", "H 1.240 1.646 -0.506", "H 1.836 -0.996 -1.664", "H 3.224 -0.788 -2.360", "H -1.386 0.586 -2.104", "H -2.014 2.011 -2.155", "H -2.017 -1.073 -0.686", "H -0.488 -1.222 -0.989"]}, "run_times": ["search by a learned potential (OrbMol-v2) plus a model of solvation (31 atoms): 647 s on 32 vCPUs (AMD EPYC).", "convergence of saddles, with the descents to their ends, by B3LYP-D4 in C-PCM water, in PySCF, 4 runs (31 atoms): 575 to 1,145 s each on 8 vCPUs (AMD EPYC, Intel Xeon).", "relaxation of the lowest candidates by B3LYP-D4 in C-PCM water, in PySCF, 3 runs (31 atoms): 487 to 736 s each on 8 vCPUs (AMD EPYC, Intel Xeon).", "vibrations by B3LYP-D4 in C-PCM water, in PySCF, 5 runs (31 atoms): 607 to 968 s each on 32 vCPUs (AMD EPYC, Intel Xeon).", "def2-TZVPD single points in PySCF, in four functionals in SMD water, and in ωB97M-V also in C-PCM and a vacuum, 11 runs (3 to 31 atoms): 18 to 1,909 s each on 4 vCPUs (AMD EPYC, Intel Xeon).", "search by a learned potential (OrbMol-v2) plus a model of solvation, 3 runs (14 to 17 atoms): 27 to 508 s each on 16 vCPUs (AMD EPYC).", "relaxation of the lowest candidates by B3LYP-D4 in C-PCM water, in PySCF, 5 runs (3 to 17 atoms): 17 to 197 s each on 4 vCPUs (AMD EPYC).", "vibrations by B3LYP-D4 in C-PCM water, in PySCF, 3 runs (14 to 17 atoms): 98 to 179 s each on 16 vCPUs (AMD EPYC, Intel Xeon).", "search by a learned potential (OrbMol-v2) plus a model of solvation, 2 runs (3 to 4 atoms): 10 to 60 s each on 4 vCPUs (AMD EPYC).", "vibrations by B3LYP-D4 in C-PCM water, in PySCF, 2 runs (3 to 4 atoms): 7 to 13 s each on 4 vCPUs (AMD EPYC)."]}